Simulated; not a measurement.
{"material": "amorphous Ge₅₀Se₃₈Te₁₂", "nominal_atomic_percent": {"Ge": 50.0, "Se": 38.0, "Te": 12.0}, "how_its_cells_were_made": "A learned potential (a NEP) cooled 6 melts of about 100 atoms (starting temperature 1200 K) at 0.7 K/ps, under 0.3 GPa, and another, PET-MAD, annealed them. VASP, in r²SCAN+rVV10 without spin, then relaxed each glass's atoms and volume at 0 K. The melts were cooled under a load, which was chosen to bring six trial glasses near their measured densities. So fast a quench leaves more disorder than a real glass has, and the composition may really crystallise or unmix.", "cell": "Number 1 of 6. One cell's values scatter about the glass's.", "atoms_in_the_cell": {"Ge": 50, "Se": 38, "Te": 12}, "structure": {"method": "A learned potential's quench, last relaxed in r²SCAN+rVV10 by our DFT code.", "cubic_cell_side_angstrom": 13.944, "positions_angstrom": {"Ge": [[7.09, 1.84, 5.54], [0.84, 7.7, 0.89], [5.94, 12.68, 6.97], [12.53, 9.82, 9.36], [5.95, 11.57, 1.18], [6.52, 9.21, 2.27], [3.84, 3.52, 10.67], [7.05, 1.7, 8.38], [4.61, 10.75, 11.18], [0.18, 2.19, 4.93], [3.16, 6.14, 7.74], [10.13, 10.94, 3.97], [12.05, 0.21, 9.34], [2.94, 1.16, 11.74], [11.32, 7.74, 5.98], [7.91, 2.01, 10.77], [1.12, 12.65, 6.69], [3.52, 1.87, 6.37], [0.46, 6.28, 8.52], [2.36, 10.69, 2.74], [7.26, 13.64, 1.98], [5.85, 5.0, 10.28], [5.52, 9.14, 5.94], [4.04, 8.84, 2.7], [8.97, 6.08, 13.71], [8.1, 5.61, 11.35], [9.14, 0.33, 0.41], [11.64, 4.41, 7.77], [10.16, 1.34, 3.94], [2.9, 12.37, 12.33], [0.08, 6.97, 12.49], [9.12, 0.12, 11.84], [12.89, 0.89, 1.45], [10.4, 2.07, 7.77], [7.18, 3.08, 0.58], [11.16, 7.27, 3.43], [2.84, 11.31, 5.35], [12.63, 12.28, 6.2], [5.42, 5.6, 6.56], [2.89, 1.27, 2.74], [3.3, 7.41, 11.52], [13.56, 12.07, 10.05], [9.05, 11.81, 10.72], [7.51, 6.38, 3.25], [11.0, 8.73, 10.98], [13.91, 1.77, 13.23], [0.34, 4.72, 11.32], [0.22, 4.31, 1.51], [8.6, 8.11, 10.8], [11.13, 10.99, 7.69]], "Se": [[9.51, 3.79, 10.55], [0.42, 9.92, 1.58], [0.59, 1.54, 10.92], [12.58, 11.0, 4.23], [9.78, 5.37, 3.18], [4.13, 9.08, 12.96], [8.2, 13.67, 4.26], [2.41, 3.22, 4.24], [11.66, 0.59, 5.9], [1.25, 1.1, 7.1], [6.99, 7.46, 6.74], [11.42, 0.65, 11.65], [2.67, 3.88, 8.6], [9.24, 3.05, 5.66], [6.73, 5.4, 0.9], [1.22, 8.36, 10.8], [11.09, 13.24, 1.38], [6.2, 2.5, 12.42], [10.82, 10.93, 11.98], [4.62, 10.66, 7.56], [9.73, 9.61, 6.22], [9.49, 2.69, 0.66], [10.06, 6.18, 7.24], [6.84, 4.27, 8.16], [12.83, 3.96, 13.24], [12.27, 5.59, 9.87], [4.74, 7.14, 9.54], [11.87, 7.87, 13.01], [5.94, 1.73, 2.09], [3.69, 8.01, 4.97], [2.23, 2.07, 0.08], [6.7, 10.46, 4.4], [13.39, 6.5, 2.65], [1.69, 11.82, 8.88], [7.82, 10.06, 9.55], [12.35, 2.96, 2.54], [10.16, 9.06, 2.33], [9.86, 12.84, 8.59]], "Te": [[13.59, 8.59, 7.21], [0.58, 13.74, 3.15], [13.67, 4.87, 6.2], [3.18, 5.11, 12.72], [4.29, 13.52, 4.8], [3.46, 12.53, 1.06], [3.02, 6.64, 1.78], [4.82, 0.34, 8.87], [0.34, 11.98, 12.59], [6.46, 12.09, 12.6], [7.98, 8.52, 13.29], [5.9, 4.39, 4.31]]}}, "density": {"method": "The volume that VASP's r²SCAN+rVV10 gave after the learned potential's quench.", "known_error": "It was about 4% under the measured density in 32 chalcogenide glasses and films.", "g_per_cm3": 5.0}, "thermal_conductivity": {"method": "Calculated by the harmonic theory of Allen and Feldman, in r²SCAN+rVV10 without spin, by our plane-wave PAW DFT code. That relaxed the cell's atoms again at its volume, to 0.003 eV/Å, and found its force constants by perturbation theory, at 300 eV and Γ. They were interpolated to 4×4×4 wavevectors. The long-ranged forces of the Born charges are left out in this cell, where the filled and empty levels at that k-point, which may be a defect's, lie within 0.5 eV, and the levels there are smeared by 0.05 eV. A mode's diffusivity sums its couplings to the others by the heat flux, and we gave that sum's delta function a Gaussian's standard deviation of 0.39 meV, which is four spacings of the lower half of the modes. The modes have Bose–Einstein statistics, and the structure is frozen at every temperature. Anharmonicity, the long free paths of sound waves, any electrons' heat and a film's interfaces are left out.", "known_error": "It usually reads low, and it failed its check on changes. For about 35 chalcogenide glasses and films at room temperature, it gave a median of about 0.75 of the measured value, and 0.6 to 1.15 for eight in ten. Most bulk selenides read about 0.7, as did Ge₂Sb₂Te₅, the best-measured film, while one laboratory's films and two Te-rich glasses mostly read high. It followed the changes among bulk Ge–Ga–Se glasses, but among like tellurides it did worse than assuming none. Other temperatures are unchecked, and many such glasses soften or crystallise below 600 K.", "at_300_k_w_per_m_k": 0.196, "along_x_y_and_z_at_300_k_w_per_m_k": [0.178, 0.205, 0.205], "by_temperature_w_per_m_k": {"100 K": 0.177, "150 K": 0.188, "200 K": 0.193, "250 K": 0.195, "300 K": 0.196, "400 K": 0.198, "500 K": 0.198, "600 K": 0.199}}, "run_times": ["r²SCAN+rVV10 relaxation, perturbation theory and Allen–Feldman sums in our DFT code (100 atoms): 880 s on 16 vCPUs (AMD EPYC)."]}